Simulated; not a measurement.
{"formula": "YFe4Ge2", "space_group": "P4_2/mnm", "property": "surface energy and work function", "of": {"face": "(1 0 0)", "termination": "Ge, with Fe at 0.51 Å beneath it as cut"}, "method": {"name": "r²SCAN on a slab", "program": "dft", "known_error": "In our r²SCAN tests on four faces of Fe and Ni, work functions were 0.25 to 1.0 eV too low, and Fe's mean surface energy matched measurement; other magnets' are untested."}, "notes": ["The slab was started in the crystal's magnetic order, and no other was tried at the face.", "The surface stress is rough: in our test on one face of a metal, it went from 0.8 to 1.9 N/m with the mesh and the thickness.", "The moments are sizes, for each element's outermost atoms, however deep those lie. Each is within a sphere whose radius is about 0.4 of its atom's shortest bond, so a change in that bond at the face changes the value by that alone.", "The cut breaks 21.8 Fe–Ge (2.44 to 2.49 Å), 14.5 Y–Fe (3.28 Å), 7.3 Fe–Fe (2.96 Å) and 7.3 Y–Ge (3.09 Å) bonds per nm², for the two new faces together.", "The slab is bare and stoichiometric. A learned potential (PET-OMat) chose its cut and starting positions, from which r²SCAN relaxed it. A reconstruction may have been missed, and no other thickness was tried.", "The remaining notes are on the crystal's structure and ground state.", "r²SCAN puts the magnetic metals Cr, Fe and Co too low in energy beside many of their compounds, so one that has been made can seem unstable, most of all where that element is among its competing phases.", "r²SCAN can give a metal moments that are too large, or that the real one lacks, and can choose the wrong order."], "caution": "The crystal's structure or ground state is in some doubt; see the notes after the results.", "values": {"surface_energy_J_per_m2": 1.85, "work_function_eV": 4.57, "tensile_surface_stress_averaged_over_directions_N_per_m": 0.5, "outer_atoms_move_out_from_slab_middle_A": {"Ge": 0.02}, "moment_within_spheres_of_topmost_atoms_μB": {"Fe": 2.81}, "their_moment_within_spheres_in_the_crystal_μB": {"Fe": 2.7}}, "structure": {"cell": {"a": 7.727, "c": 3.562}, "sites": [["Y", "2a", 0, 0, 0], ["Fe", "8i", 0.1515, 0.5774, 0], ["Ge", "4f", 0.2825, 0.2825, 0]], "relaxed_in": "r²SCAN", "starting_structure": "a calculated one from the Materials Cloud three-dimensional crystals database, as copied in the data set Massive Atomic Diversity", "slab": {"atoms": 28, "thickness_A": 15.5, "surface_cell": {"a": 3.56, "b": 7.73, "gamma": 90.0}}}, "ground_state": {"method": "r²SCAN", "program": "dft", "energy_above_hull_meV_per_atom": 69, "magnetic_order": "ferromagnetic"}, "notes_on_the_results": {"notes": ["The remaining notes are on the crystal's structure and ground state.", "Another structure of this formula, one from the Materials Project in space group Pnnm, lies 26 meV per atom below the crystal."]}, "run_times": {"this_property": ["The learned potential PET-OMat, first guess at the structure, which DFT may not use (14 atoms): 13 s on 4 vCPUs (AMD EPYC).", "The learned potential PET-OMat, screening and relaxations of candidate slabs, 3 runs (at most 96 atoms): from 47 s (1 face) to 3.7 min (10 faces) on 16 vCPUs, summing to 5.4 min.", "r²SCAN relaxation in a fixed cell (42 atoms, 44 k-points, spin-polarised, cell with vacuum, 7 steps): 12 s on one H100 GPU.", "r²SCAN single point, 2 runs (spin-polarised): 61 s (14 atoms, 1,008 k-points) and 2.0 min (42 atoms, 80 k-points, cell with vacuum) on 16 vCPUs.", "r²SCAN single point (14 atoms, 960 k-points, spin-polarised): 4.4 min on 4 vCPUs (Intel Xeon 6975P-C).", "r²SCAN relaxation in a fixed cell, 2 runs (spin-polarised, cell with vacuum): 91 s (42 atoms, 25 k-points, 6 steps) and 1.8 min (28 atoms, 55 k-points, 7 steps) on 16 vCPUs (AMD EPYC).", "r²SCAN single point, 3 runs (spin-polarised): from 29 s (14 atoms, 931 k-points) to 2.1 min (28 atoms, 112 k-points, cell with vacuum) on 16 vCPUs (AMD EPYC), summing to 4.1 min.", "Together these used 4.5 vCPU-hours and 12 s of an H100.", "These runs were for 3 cuts of its faces together."]}}